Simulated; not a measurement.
{"formula": "Sr2Au5Ga2", "space_group": "P4/mmm", "property": "relaxed structure and formation energy", "method": {"name": "r²SCAN", "program": "dft", "known_error": "On alloys and other crystals with few anions or none in our tests, it missed measured formation enthalpies by 0.05 eV per atom and volumes by 1.5% on average. Its competing phases and elements may have used any of our builds. Put on one zero, their energies agreed within 0.13 meV per atom in nine of ten, but about one magnetic run in fifty ended in another state."}, "notes": ["A learned potential took the relaxation's first steps, and DFT finished it. No distortion of lower symmetry was looked for, except any that an order of spins or orbitals brings, so the crystal may be unstable against one.", "The values with spin–orbit coupling rest on a further run, with no atom moved. All the others leave it out.", "The hull is built from a list of measured and predicted phases of these elements, in the same method. Most of those were relaxed by a learned potential and then loosely by DFT, which in a few left the potential's cell as it was.", "In our tests the cohesive energies of 22 transition metals missed by 0.4 eV per atom on average, and a compound carries its elements' errors in proportion.", "The states at the Fermi level are averaged over about 0.1 eV.", "A label such as Sr1 counts that element's sites, in the structure's order.", "The formation energy is relative to fcc Sr (ferromagnetic in r²SCAN, unlike the real metal; the moments lower that metal by about 8 meV per Sr atom), fcc Au and α-Ga.", "Our list of phases has no other structure of this formula, so none was compared."], "structure": {"cell": {"a": 4.685, "c": 8.924}, "sites": [["Sr", "1a", 0, 0, 0], ["Sr", "1b", 0, 0, 0.5], ["Au", "1c", 0.5, 0.5, 0], ["Au", "4i", 0, 0.5, 0.2338], ["Ga", "2h", 0.5, 0.5, 0.3535]], "relaxed_in": "r²SCAN", "before_relaxation": {"source": "a calculated one from the Alexandria database", "space_group": "P4/mmm", "cell": {"a": 4.799, "c": 8.847}, "sites": [["Sr", "1a", 0, 0, 0], ["Sr", "1b", 0, 0, 0.5], ["Au", "1c", 0.5, 0.5, 0], ["Au", "4i", 0, 0.5, 0.235], ["Ga", "2h", 0.5, 0.5, 0.3481]]}}, "values": {"formation_energy_eV_per_atom": -0.574, "energy_above_hull_meV_per_atom": 83, "cohesive_energy_eV_per_atom": 3.5, "band_gap_eV": 0.0, "states_at_fermi_level_per_eV_per_atom": 0.32, "unenhanced_sommerfeld_coefficient_mJ_per_K2_per_mol_of_atoms": 0.76, "density_g_per_cm3": 11.02, "volume_Å3_per_atom": 21.76, "magnetic_order": "none", "formation_energy_with_spin_orbit_eV_per_atom": -0.568, "band_gap_with_spin_orbit_eV": 0.0, "states_at_fermi_level_with_spin_orbit_per_eV_per_atom": 0.33, "dimensions_of_bonding": 3, "is_polar": false, "nearest_neighbours_Å": {"Au–Ga": 2.57, "Au–Au": 3.14, "Sr–Au": 3.14}, "neighbours": {"Sr1": "12 Au (8 at 3.14 and 4 at 3.31 Å) [cuboctahedron]", "Sr2": "8 Au at 3.34 Å and 8 Ga at 3.56 Å", "Au1": "8 Au at 3.14 Å, 2 Ga at 3.15 Å and 4 Sr at 3.31 Å", "Au2": "2 Ga at 2.57 Å (131° apart), 4 Sr (2 at 3.14 and 2 at 3.34 Å) and 6 Au (2 at 3.14 and 4 at 3.31 Å)", "Ga": "5 Au (4 at 2.57 and 1 at 3.15 Å), 1 Ga at 2.62 Å and 4 Sr at 3.56 Å"}, "lowest_mixture_of_other_formulas": [{"formula": "Sr2Au6Ga3", "space_group": "R-3c", "share_of_atoms": 0.611, "formation_energy_eV_per_atom": -0.605, "structure_is_from": "the Materials Project"}, {"formula": "SrAu2", "space_group": "Imma", "share_of_atoms": 0.25, "formation_energy_eV_per_atom": -0.793, "structure_is_from": "the Materials Project"}, {"formula": "SrAu2Ga2", "space_group": "P4/nmm", "share_of_atoms": 0.139, "formation_energy_eV_per_atom": -0.64, "structure_is_from": "the Materials Project"}], "energy_above_that_mixture_meV_per_atom": 83}, "notes_on_the_results": {"notes": ["No lower state came from starting with parallel spins."]}, "run_times": {"relaxation_and_ground_state": ["The learned potential PET-MAD, first guess at the structure, which DFT may not use (9 atoms): 11 s on 4 vCPUs (Intel Xeon).", "r²SCAN single point, 5 runs (9 atoms): from 10 s (192 k-points, light settings) to 19 s (486 k-points) on 4 vCPUs, summing to 71 s.", "r²SCAN relaxation (9 atoms, 192 k-points, 6 steps): 21 s on 4 vCPUs (AMD EPYC).", "r²SCAN relaxation (9 atoms, 486 k-points, 5 steps): 12 s on 16 vCPUs (AMD EPYC).", "r²SCAN single point with band energies (9 atoms, 216 k-points, bands at 121 k-points): 13 s on 16 vCPUs (AMD EPYC).", "r²SCAN single point with density of states (9 atoms, 108 k-points, 864-point k-mesh for the density of states): 19 s on 4 vCPUs (AMD EPYC).", "r²SCAN+SOC single point with density of states (9 atoms, 108 k-points, 864-point k-mesh for the density of states): 26 s on 16 vCPUs (AMD EPYC).", "Together these used 22 vCPU-minutes."]}}